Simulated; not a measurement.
{"material": "amorphous Si₈₂Y₁₈ oxide", "family": "silicate glasses and oxynitrides", "design": {"base": "Si", "second": "Y", "second_percent": 18, "third": null, "third_percent": 0, "fourth": null, "fourth_percent": 0, "nitrogen": 0}, "nominal_atomic_percent": {"O": 65.64, "Si": 28.18, "Y": 6.19}, "method": "One cell of this glass, which learned potentials quenched from the melt and DFT then relaxed. One cell's values scatter about the glass's. Springs kept the hot anions from pairing. So fast a quench leaves more disorder than a real glass has, and the composition may really crystallise or unmix. VASP then calculated the cells in r²SCAN+rVV10 at one k-point, without spin. A cell counts as relaxed if no force is over 0.15 eV/Å. A learned potential proposes how the ions follow a strain or a field, and directions in which it slides are pinned. That can leave one cell's modulus a fifth too high. The moduli are Voigt's averages, an upper bound. Neighbours are counted within 1.32 times the cation's usual distance to its three nearest anions, and their means are over the cations. The mean bond length averages each kind of bond's median. The formation energy is from the elements' crystals and molecules, whose runs had their own cutoff and k-meshes, with no correction. The electrons' responses are plain r²SCAN's. The spectrum is of independent electrons on a finer mesh, with the empty bands raised by HSE06's shift. Tauc's line is fitted where α is 30,000 to 200,000 per cm, and no gap is given where it ends well below the cells' lowest transitions. The index is at 633 nm, from ε∞ in a finite field, with that spectrum's dispersion.", "check_against_measurements": {"summary": "Against measurements on dense films and bulk glasses of oxides and oxynitrides, this method's mean error, and its root-mean-square error in a change, were: density 1% low and 5% (45 cases); Young's modulus 18% low and 21% (29 cases); index 1% high and 3% (34 cases); dielectric constant κ 3% low and 37% (76 cases); Tauc gap 13% low and 23% (31 cases, and 1 with no value). Over amorphous materials of all sorts, they were 1% high and 2% for 50 bond lengths, and 1% high and 13% for 53 coordination numbers. No formation energy or thermal conductivity was compared.", "properties": {"density": {"bar": "met", "least_change_taken_as_resolved": "12%"}, "Young's modulus": {"bar": "missed, with an error in a change of 21% (23% among films), against a bar of 11% and 64% for predicting no change", "least_change_taken_as_resolved": "26%"}, "refractive index": {"bar": "missed, with an error in a change of 4.1% among films, against a bar of 3.5% and 19% for predicting no change", "least_change_taken_as_resolved": "7%"}, "dielectric constant κ": {"bar": "missed, with an error in a change of 37% (45% among films), against a bar of 15% and 90% for predicting no change", "least_change_taken_as_resolved": "57%"}, "Tauc gap": {"bar": "missed, with an error in a change of 23%, against a bar of 9% and 39% for predicting no change", "least_change_taken_as_resolved": "26%"}, "mean bond length": {"bar": "missed, with an error in a change of 2.7% among films, against a bar of 2% and 22% for predicting no change", "least_change_taken_as_resolved": "4%"}, "mean coordination number": {"bar": "missed, with an error in a change of 13% (15% among films), against a bar of 10% and 69% for predicting no change", "least_change_taken_as_resolved": "17%"}}}, "atoms_in_the_cell": {"O": 65, "Si": 28, "Y": 6}, "density_g_per_cm3": 2.865, "youngs_modulus_gpa": 71.546, "mean_coordination": 4.412, "mean_bond_length_angstrom": 1.801, "formation_energy_ev_per_atom": -3.103, "bulk_modulus_gpa": 53.896, "shear_modulus_gpa": 27.975, "failures": [], "structure_from_the_learned_potential": {"cubic_cell_side_angstrom": 11.126, "positions_angstrom": {"O": [[7.088, 8.757, 3.971], [2.451, 7.493, 8.533], [1.285, 10.933, 8.735], [6.51, 2.335, 9.654], [8.735, 5.851, 10.26], [6.856, 7.791, 9.846], [5.995, 2.03, 2.325], [6.179, 3.709, 7.208], [2.229, 5.411, 10.068], [5.073, 8.388, 8.397], [9.999, 10.672, 0.471], [8.155, 1.41, 0.3], [5.587, 10.482, 2.607], [6.065, 1.973, 4.903], [2.722, 1.478, 4.201], [8.128, 10.699, 2.369], [10.775, 3.498, 9.258], [8.217, 4.913, 1.512], [7.017, 8.59, 1.301], [11.054, 6.783, 5.718], [6.946, 8.423, 6.688], [7.297, 10.788, 5.454], [10.278, 1.807, 7.265], [0.314, 2.323, 5.023], [2.514, 8.354, 2.724], [1.212, 2.271, 2.329], [1.74, 0.608, 6.379], [8.711, 5.926, 4.062], [9.177, 8.813, 5.533], [5.572, 0.535, 0.299], [2.646, 2.813, 8.699], [4.649, 6.687, 3.103], [2.426, 3.25, 6.152], [4.018, 4.909, 7.656], [3.597, 0.947, 1.928], [11.096, 8.69, 1.823], [10.214, 3.971, 3.151], [10.773, 3.313, 0.681], [2.987, 9.601, 7.153], [7.059, 10.743, 9.665], [10.334, 11.076, 5.225], [8.658, 7.455, 8.203], [7.109, 1.365, 7.277], [4.477, 8.144, 0.903], [5.314, 5.663, 5.49], [1.428, 10.774, 2.671], [4.967, 5.502, 11.025], [1.541, 5.131, 7.607], [1.967, 0.672, 11.047], [0.344, 9.466, 6.849], [0.492, 8.993, 4.292], [8.45, 3.345, 8.477], [2.795, 6.15, 1.332], [9.728, 8.24, 10.641], [10.065, 4.402, 6.679], [8.687, 1.9, 5.223], [9.81, 1.497, 2.321], [3.365, 9.729, 9.737], [1.009, 9.305, 10.72], [6.454, 6.146, 7.781], [2.778, 5.455, 4.52], [7.544, 3.656, 3.639], [11.071, 6.624, 9.088], [3.123, 3.634, 0.515], [4.888, 4.047, 3.574]], "Si": [[9.543, 7.056, 9.54], [5.458, 5.151, 7.008], [1.584, 10.413, 7.259], [3.607, 7.379, 2.001], [6.802, 7.689, 8.207], [10.173, 1.474, 5.676], [2.722, 3.947, 7.636], [3.503, 8.703, 8.394], [10.803, 2.773, 2.188], [6.953, 9.564, 2.562], [7.271, 1.241, 5.674], [8.656, 4.693, 3.075], [6.989, 2.703, 8.138], [5.163, 0.741, 1.876], [7.576, 9.224, 5.443], [1.504, 6.224, 8.871], [1.926, 10.511, 10.155], [3.404, 5.158, 0.175], [2.217, 1.047, 2.715], [10.666, 9.498, 5.456], [1.145, 9.179, 2.843], [1.86, 1.893, 5.47], [9.03, 0.453, 1.377], [6.858, 0.947, 10.465], [6.096, 2.992, 3.621], [4.326, 5.474, 4.169], [10.014, 3.316, 7.861], [10.71, 9.21, 0.34]], "Y": [[5.55, 9.368, 10.613], [8.997, 3.787, 10.741], [0.824, 5.038, 5.281], [1.565, 2.751, 10.55], [9.112, 6.432, 6.124], [6.767, 6.499, 0.519]]}}, "structure_relaxed_by_dft": {"cubic_cell_side_angstrom": 11.1, "positions_angstrom": {"O": [[7.063, 8.716, 3.951], [2.442, 7.469, 8.532], [1.278, 10.912, 8.738], [6.504, 2.338, 9.632], [8.706, 5.835, 10.227], [6.838, 7.773, 9.824], [5.998, 2.038, 2.307], [6.166, 3.696, 7.177], [2.206, 5.375, 10.053], [5.059, 8.358, 8.369], [9.998, 10.662, 0.469], [8.141, 1.405, 0.309], [5.59, 10.46, 2.587], [6.036, 1.966, 4.886], [2.725, 1.455, 4.196], [8.134, 10.657, 2.373], [10.762, 3.494, 9.232], [8.211, 4.896, 1.509], [7.009, 8.568, 1.279], [11.037, 6.775, 5.726], [6.915, 8.41, 6.67], [7.281, 10.759, 5.413], [10.261, 1.795, 7.239], [0.313, 2.315, 4.991], [2.507, 8.346, 2.715], [1.22, 2.281, 2.335], [1.715, 0.609, 6.373], [8.708, 5.945, 4.052], [9.149, 8.781, 5.516], [5.56, 0.548, 0.286], [2.645, 2.794, 8.674], [4.637, 6.674, 3.09], [2.42, 3.242, 6.129], [4.007, 4.904, 7.638], [3.598, 0.934, 1.927], [11.046, 8.665, 1.843], [10.197, 3.975, 3.165], [10.752, 3.311, 0.684], [2.964, 9.577, 7.137], [7.058, 10.714, 9.637], [10.303, 11.043, 5.197], [8.637, 7.451, 8.18], [7.097, 1.35, 7.257], [4.464, 8.131, 0.894], [5.303, 5.655, 5.472], [1.403, 10.757, 2.656], [4.944, 5.495, 10.992], [1.532, 5.115, 7.587], [1.975, 0.673, 11.047], [0.31, 9.451, 6.865], [0.514, 8.976, 4.308], [8.437, 3.34, 8.443], [2.775, 6.139, 1.328], [9.704, 8.227, 10.622], [10.049, 4.385, 6.65], [8.661, 1.906, 5.197], [9.797, 1.5, 2.336], [3.364, 9.706, 9.718], [1.024, 9.273, 10.724], [6.449, 6.126, 7.76], [2.765, 5.453, 4.514], [7.516, 3.682, 3.651], [11.035, 6.604, 9.067], [3.119, 3.612, 0.535], [4.856, 4.035, 3.558]], "Si": [[9.513, 7.048, 9.52], [5.448, 5.139, 6.987], [1.562, 10.392, 7.257], [3.595, 7.367, 1.993], [6.777, 7.673, 8.183], [10.146, 1.467, 5.646], [2.714, 3.935, 7.612], [3.49, 8.68, 8.377], [10.787, 2.78, 2.196], [6.947, 9.532, 2.548], [7.249, 1.234, 5.651], [8.644, 4.7, 3.078], [6.978, 2.694, 8.11], [5.162, 0.748, 1.863], [7.549, 9.194, 5.419], [1.49, 6.198, 8.853], [1.93, 10.485, 10.152], [3.387, 5.137, 0.179], [2.214, 1.044, 2.702], [10.634, 9.468, 5.455], [1.134, 9.163, 2.847], [1.855, 1.883, 5.454], [9.023, 0.456, 1.385], [6.854, 0.945, 10.437], [6.078, 2.994, 3.612], [4.312, 5.466, 4.159], [10.001, 3.302, 7.836], [10.687, 9.189, 0.352]], "Y": [[5.541, 9.352, 10.588], [8.985, 3.777, 10.712], [0.809, 5.027, 5.237], [1.562, 2.746, 10.523], [9.097, 6.412, 6.121], [6.755, 6.474, 0.515]]}}, "run_times": ["melt and quench on the learned potential PET-MAD-S 1.6 (with VASP's single points, to correct its pressure), 6 runs (99 atoms): 4,747 to 7,895 s each on 4 vCPUs (AMD EPYC, Intel Xeon).", "r²SCAN+rVV10 relaxation in VASP, 6 runs (99 atoms): 235 to 418 s each on 16 vCPUs (AMD EPYC, Intel Xeon).", "r²SCAN response to a field in VASP, 4 runs (99 atoms): 1,291 to 2,075 s each on 16 vCPUs (AMD EPYC).", "r²SCAN+rVV10 force constants in VASP, 4 runs (99 atoms): 417 to 764 s each on 16 vCPUs (AMD EPYC, Intel Xeon).", "r²SCAN+rVV10 elastic constants in VASP, 6 runs (99 atoms): 729 to 1,672 s each on 16 vCPUs (AMD EPYC).", "HSE06 levels in VASP, 4 runs (99 atoms): 176 to 235 s each on 16 vCPUs (AMD EPYC, Intel Xeon).", "r²SCAN optical spectrum in VASP, 4 runs (99 atoms): 383 to 813 s each on 16 vCPUs (AMD EPYC, Intel Xeon)."]}